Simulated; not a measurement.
{"formula": "Sr2AuIn8", "space_group": "P4/mmm", "property": "Bader charges", "method": {"name": "r²SCAN, with Bader's analysis of the density", "program": "our DFT code", "known_error": "In our tests on over 100 crystals, our DFT code's and VASP's mean charges of an element differed by 0.01 e in the median, and by about 0.3 e at most, in perchlorates, where our DFT code's match a calculation with all the electrons."}, "notes": ["Sites are numbered by element in the order of the structure's list, and are given only where an element's atoms differ by 0.05 e or more.", "A Bader charge is not an oxidation state: in a salt it's usually smaller, and in an alloy it also counts how the atoms share the space.", "Our own script averages the atoms' charges, and gives any maximum of the density on a bond between two like atoms of a non-metal or metalloid to those atoms.", "Electrons between the atoms, as in an electride, count as an atom's unless the density has a maximum there.", "The values leave out spin–orbit coupling."], "structure": {"cell": {"a": 4.863, "c": 12.443}, "sites": [["Sr", "2g", 0, 0, 0.3092], ["Au", "1a", 0, 0, 0], ["In", "2e", 0, 0.5, 0.5], ["In", "2h", 0.5, 0.5, 0.2996], ["In", "4i", 0, 0.5, 0.1251]], "relaxed_in": "r²SCAN", "starting_structure": "a calculated one from the Alexandria database"}, "values": {"mean_charges_e": {"Sr": 1.25, "Au": -1.1, "In": -0.17}, "charges_of_unlike_sites_e": {"In1": -0.39, "In2": -0.41, "In3": 0.05}, "mean_basin_volumes_Å3": {"Sr": 19.1, "Au": 26.5, "In": 28.7}}, "ground_state": {"method": "r²SCAN", "program": "our DFT code", "energy_above_hull_meV_per_atom": 82, "magnetic_order": "none"}, "run_times": {"this_property": ["Our DFT code, r²SCAN single point with Bader charges (11 atoms, 294 k-points): 38 s on 4 vCPUs (Intel Xeon)."]}}